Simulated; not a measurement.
{"formula": "Sc4GaGeN", "space_group": "Cmcm", "property": "relaxed structure and formation energy", "method": {"name": "r²SCAN", "program": "dft", "known_error": "On alloys and other crystals with few anions or none in our tests, it missed measured formation enthalpies by 0.05 eV per atom and volumes by 1.5% on average. Its competing phases and elements may have used any of our builds. Put on one zero, their energies agreed within 0.13 meV per atom in nine of ten, but about one magnetic run in fifty ended in another state."}, "notes": ["A learned potential took the relaxation's first steps, and DFT finished it. No distortion of lower symmetry was looked for, except any that an order of spins or orbitals brings, so the crystal may be unstable against one.", "The hull is built from a list of measured and predicted phases of these elements, in the same method. Most of those were relaxed by a learned potential and then loosely by DFT, which in a few left the potential's cell as it was.", "In our tests the cohesive energies of 22 transition metals missed by 0.4 eV per atom on average, and a compound carries its elements' errors in proportion.", "The states at the Fermi level are averaged over about 0.1 eV.", "A label such as Sc1 counts that element's sites, in the structure's order.", "Our list of phases has no other structure of this formula, so none was compared."], "caution": "Some of these results are doubtful; see the notes after them.", "values": {"formation_energy_eV_per_atom": -1.143, "energy_above_hull_meV_per_atom": 59, "cohesive_energy_eV_per_atom": 5.09, "band_gap_eV": 0.0, "states_at_fermi_level_per_eV_per_atom": 0.11, "unenhanced_sommerfeld_coefficient_mJ_per_K2_per_mol_of_atoms": 0.26, "density_g_per_cm3": 4.32, "volume_Å3_per_atom": 18.47, "magnetic_order": "none", "dimensions_of_bonding": 3, "is_polar": false, "nearest_neighbours_Å": {"Sc–N": 2.12, "Sc–Ga": 2.82, "Sc–Ge": 2.82}, "neighbours": {"Sc1": "1 N at 2.34 Å, 3 Ge (1 at 2.82 and 2 at 3.02 Å), 2 Ga at 3.02 Å and 4 Sc at 3.16 Å", "Sc2": "1 N at 2.36 Å, 3 Ga (1 at 2.82 and 2 at 3.02 Å), 2 Ge at 3.02 Å and 4 Sc at 3.17 Å", "Sc3": "2 N at 2.12 Å (180° apart), 2 Ga at 2.91 Å, 2 Ge at 2.92 Å and 8 Sc (4 at 3.00, 2 at 3.16 and 2 at 3.17 Å)", "Ga": "9 Sc (1 at 2.82, 4 at 2.91 and 4 at 3.02 Å)", "Ge": "9 Sc (1 at 2.82, 4 at 2.92 and 4 at 3.02 Å)", "N": "6 Sc (4 at 2.12, 1 at 2.34 and 1 at 2.36 Å) [NSc₆ octahedron, uneven bonds]"}, "shortest_distances_of_other_pairs_Å": {"Ga–Ge": 3.99}, "lowest_mixture_of_other_formulas": [{"formula": "Sc5Ge3", "space_group": "P6_3/mcm", "share_of_atoms": 0.381, "formation_energy_eV_per_atom": -0.919, "structure_is_from": "the Materials Project"}, {"formula": "Sc3GaN", "space_group": "Pm-3m", "share_of_atoms": 0.238, "formation_energy_eV_per_atom": -1.288, "structure_is_by_analogy": true}, {"formula": "ScGa", "space_group": "Cmcm", "share_of_atoms": 0.191, "formation_energy_eV_per_atom": -0.683, "structure_is_from": "the Materials Project"}, {"formula": "ScN", "space_group": "Fm-3m", "share_of_atoms": 0.191, "formation_energy_eV_per_atom": -2.18, "structure_is_from": "the Materials Project"}], "energy_above_that_mixture_meV_per_atom": 59}, "structure": {"cell": {"a": 6.007, "b": 14.33, "c": 6.007}, "sites": [["Sc", "4c", 0, 0.0863, 0.25], ["Sc", "4c", 0, 0.4138, 0.25], ["Sc", "8d", 0.25, 0.25, 0], ["Ga", "4c", 0, 0.6109, 0.25], ["Ge", "4c", 0, 0.8895, 0.25], ["N", "4c", 0, 0.2494, 0.25]], "relaxed_in": "r²SCAN", "before_relaxation": {"source": "a calculated one from the Alexandria database", "space_group": "Cmcm", "cell": {"a": 6.039, "b": 14.379, "c": 6.038}, "sites": [["Sc", "4c", 0, 0.0864, 0.25], ["Sc", "4c", 0, 0.4133, 0.25], ["Sc", "8d", 0.25, 0.25, 0], ["Ga", "4c", 0, 0.6108, 0.25], ["Ge", "4c", 0, 0.8896, 0.25], ["N", "4c", 0, 0.2496, 0.25]]}}, "notes_on_the_results": {"notes": ["The formation energy is relative to hcp Sc (ferromagnetic in r²SCAN, unlike the real metal; the moments lower that metal by about 40 meV per Sc atom), α-Ga, diamond Ge and N₂ molecules.", "No lower state came from starting with parallel spins.", "It has no gap, as the valence and conduction bands overlap, by at least 0.34 eV.", "Its bands, in r²SCAN, touch or overlap only slightly, and that functional can close a real gap."]}, "run_times": {"relaxation_and_ground_state": ["The learned potential PET-MAD, first guess at the structure, which DFT may not use (14 atoms): 14 s on 4 vCPUs (AMD EPYC).", "r²SCAN single point, 2 runs (14 atoms): 19 s (36 k-points, spin-polarised) and 20 s (144 k-points, light settings) on 4 vCPUs (Intel Xeon).", "r²SCAN single point, 3 runs (14 atoms): from 6 s to 19 s (both of those: 144 k-points, spin-polarised, light settings) on 16 vCPUs, summing to 33 s.", "r²SCAN relaxation (14 atoms, 144 k-points, 5 steps): 24 s on 16 vCPUs (Intel Xeon).", "r²SCAN single point with band energies, 3 runs (14 atoms, 200 k-points): from 6 s (bands at 32 k-points) to 29 s (bands at 508 k-points) on 16 vCPUs, summing to 61 s.", "r²SCAN single point with band energies (14 atoms, 200 k-points, bands at 18 k-points): 32 s on 4 vCPUs (Intel Xeon).", "Together these used 37 vCPU-minutes."]}}